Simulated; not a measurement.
{"series": "Guests put into the same voids of amorphous MoN, in which only the guest changes", "guest": "P", "host": "amorphous MoN", "what": "One extra P atom, put in turn into each cell's roomiest void and the roomiest that lies 4.5 Å or more from that, and the lowest way that was found out of the place in which it comes to rest. That can be the site of a host atom, which it has pushed away. These are single hops, often uphill or with neighbours moving too, and not a path across the film.", "method": "Plane-wave PAW DFT in our DFT code, in neutral cells at the host's own lattice, with a Gaussian smearing of 0.1 eV and no vibrational terms. r²SCAN relaxed the atoms to about 0.025 eV/Å, and ran climbing-image elastic bands to 0.06, at the one k-point (¼, ¼, ¼) and without the program's default test that a top has only one unstable direction. Its energies are single points with a search for lower electronic states, on a shifted 2×2×2 mesh, with a smooth cutoff centred on 510 eV, and are extrapolated to no smearing. PBEsol and RPBE have the same structures, scaled to the host's volume in that functional, with no relaxation or search of their own, so a very low barrier can come out negative. They start from r²SCAN's state, or for a foreign guest from V to Ni afresh, with a moment on it.", "search": "The learned potential PET-MAD-S 1.6 let the guest fall, up to six times, to any lower state that it found within 2 Å or behind a barrier under 0.3 eV. It then pulled it in up to 16 directions until it rested in a well 2 Å or more away, and relaxed up to six of those paths. r²SCAN ran up to four of the lowest. From r²SCAN's start, another learned potential then made bands to up to 32 points around the guest, and r²SCAN ran up to three of the lowest. Where r²SCAN met a lower start, both searches proposed again from there, for up to six rounds in all. r²SCAN's lowest band from the last start that moves the guest 1.8 Å or more is given, with any that ends in a well preferred.", "definitions": "The solution energy is the cell's with the guest, less the host's and that of an atom of the guest's element. Where the host relaxed to a lower state once the guest was taken out, that state is the reference (host_settled_by_eV). The barrier is the path's top over its start, and the top over the element is the sum of those two. Any settling of the glass along the path counts in its top and end. Where the guest's resting place includes the chief moves of a still lower state, which the same cell reached once a guest was taken out in another run, that one is the reference (host_settled_in_another_run_by_eV). An element's reference is its crystal, relaxed in each functional: black P, which swells by over 30% in RPBE. A rate is (kT/h) exp(−barrier/kT), with that prefactor assumed, for a guest that is already at the start. It ignores the hop back, and so is no rate of diffusion. Neighbours lie within 0.45 Å of the sum of the two covalent radii. Charges and volumes are Bader's, and are null where the program warned of unstable basins at or beside the guest, and for Be, whose charges proved erratic. Moments are Hirshfeld's, and in a host that is otherwise no magnet a small one on the cell alone may be an artefact. atoms_near lists those within 3.6 Å of the guest, by their x, y and z from it in Å. band is at the one k-point, and gives each image's distance of the guest from its start in Å, and its energy in eV. Of the other bands, an unfinished one was usually stopped as too high, so its top is no saddle, and one to no well ends under 0.05 eV below its top. band's_warnings are the program's own codes. estimated_change_at_a_relaxed_volume_eV comes from the pressures and the bulk modulus, and isn't included in any value.", "lab_check": "This missed its check. It rests on three loose measurements of Cu's activation energy, with a mark of 25% on average. The last probably includes the energy of solution, and our mean top over the element is 58% under it. We found no value that we could use for amorphous Ta–N, Ta–Si–N, Ti–Si–N, W–N or a carbide. In 32 scored cases in metallic glasses the same barrier was on average 53% off, and too low in all. So these single hops' barriers and rates shouldn't be taken for those of long-range diffusion. No solution energy was checked.", "known_errors": "Sites differ, so in nitrides and carbides a case's mean solution energy has a standard error of about 0.24 eV (34% of its typical size), and its mean barrier one of 0.23 eV (18%). In other hosts those are 0.16 eV (26%) and 0.18 eV (16%). A missed path leaves a barrier too high, and a missed site leaves a solution energy too high and usually its barrier too low. A settling of the glass that no run exposed counts as binding, and leaves a solution energy too low. The later rounds of the search lowered the first round's top by over 0.1 eV in 161 of 791 voids. In 5% of hops the motion across the top is chiefly the host's, so the barrier of the guest's own step may differ. In 15 cases, a search twice as hard from another seed moved 90 solution energies by a mean of 0.24 eV (31% of their mean size): 22 down and 14 up by over 0.1 eV, and at worst by 2.0. It moved 88 barriers by a mean of 0.29 eV (22% of their mean size): 22 down and 24 up by over 0.1 eV, and at worst by 2.5. It moved those 15 cases' mean barriers by a mean of 0.16 eV (12% of their mean size). Going from the one k-point to the mesh moved 1309 barriers of voids and vacancies by a mean of 0.05 eV (5% of their mean size), and a 3×3×3 mesh then moved 16 voids' barriers by a mean of 0.02 eV (1% of their mean size). VASP's r²SCAN, on the same structures, differed from 23 barriers by a mean of 0.005 eV (0.5% of their mean size). The test of a top's order left 13 voids' barriers unchanged, 12 of them in metallic glasses. Three more, in trial cells of nitrides, gave no comparison, as the repeat found a lower start. No larger cell was tried.", "the_host": {"cells": "3 periodic cells with no surface, chosen from four or five for a low energy and no strong Bragg peak, though so small a cell can be partly ordered or demixed. Learned potentials quenched them from the melt (NEP89, under 1 GPa, at about 400 K/ps; PET-MAD-S 1.6 at about 200 K/ps), with springs to keep hot anions from pairing. The learned PET-MAD-S 1.6 annealed each briefly and kept whichever of 430 or more local disturbances, swaps of unlike atoms among them, lowered it, and r²SCAN relaxed it to about zero stress. Such a glass can still settle further, and a deposited film can be more porous, less pure or crystalline.", "atoms_in_a_cell": {"Mo": 56, "N": 56}, "in_r²SCAN_without_spin": {"density_g_cm3": 7.95, "one_cell's_rough_bulk_modulus_GPa": 240, "states_at_the_Fermi_level_per_eV_and_atom": 0.39, "mean_Bader_charges_e": {"Mo": 1.4, "N": -1.4}}}, "over_the_voids": {"barrier_eV": {"count": 6, "mean": {"r²SCAN": 1.69, "PBEsol": 1.66, "RPBE": 1.51}, "r²SCAN's_range": [1.18, 2.14], "r²SCAN's_standard_error": 0.13, "methods'_agreement_beyond_0.05_eV": {"on_each_member's_sign": {"agree": 6, "disagree": 0}, "on_each_pair's_order": {"agree": 13, "disagree": 1, "too_close_to_tell": 1}}}}, "voids": [{"cell": 1, "solution_energy_eV": {"r²SCAN": 0.77, "PBEsol": 0.36, "RPBE": 1.0}, "barrier_eV": {"r²SCAN": 1.84, "PBEsol": 1.78, "RPBE": 1.7}, "top_over_the_element_eV": {"r²SCAN": 2.61, "PBEsol": 2.15, "RPBE": 2.69}, "end_over_start_eV": {"r²SCAN": 0.02, "PBEsol": -0.02, "RPBE": -0.03}, "barrier_in_VASP_on_the_same_structures_eV": {"r²SCAN": 1.85}, "log10_of_the_hop's_rate_per_s": {"100 °C": {"r²SCAN": -12.0, "PBEsol": -11.2, "RPBE": -10.0, "spread": 2.0}, "400 °C": {"r²SCAN": -0.6, "PBEsol": -0.2, "RPBE": 0.4, "spread": 1.0}}, "in_r²SCAN": {"start's_distance_from_the_void_Å": 1.4, "at_the_start": {"neighbours": {"Mo": {"count": 5, "shortest_Å": 2.33, "mean_Å": 2.57}, "N": {"count": 1, "shortest_Å": 1.65, "mean_Å": 1.65}}, "charge_e": 0.45, "volume_Å³": 13.0, "moment_μB": 0.0, "atoms_near": "N -0.39 -1.54 0.42; Mo 1.44 1.48 1.07; Mo -0.70 0.74 -2.17; N 1.08 1.95 -1.20; Mo 2.03 0.17 -1.52; Mo 0.04 -1.99 -1.94; Mo -0.44 2.78 -0.04; N 1.98 -1.78 -1.05; N -1.77 -1.00 -2.12; N -1.94 1.96 -1.08; N -0.30 2.26 1.90; N -3.03 -0.01 0.15; N 1.40 0.23 2.71; Mo -2.43 -1.89 -0.23; Mo 1.39 -2.76 0.60; N 3.14 0.57 0.20; N -1.61 -0.54 2.86; Mo -0.97 -2.40 2.34"}, "host_atoms_displaced_over_1_Å_at_the_start": {}, "rise_in_the_cell's_pressure_on_insertion_GPa": 0.51, "estimated_change_at_a_relaxed_volume_eV": {"solution_energy": -0.01, "barrier": -0.01}, "at_the_top": {"neighbours": {"Mo": {"count": 5, "shortest_Å": 2.36, "mean_Å": 2.52}, "N": {"count": 2, "shortest_Å": 1.87, "mean_Å": 2.02}}, "charge_e": 0.08, "volume_Å³": 14.1, "moment_μB": 0.0, "atoms_near": "N 0.26 1.61 -0.91; N -0.88 -1.71 1.00; Mo -1.51 0.78 -1.63; Mo 0.88 1.19 1.85; Mo 2.33 -0.70 -0.81; Mo -0.61 -2.19 -1.22; N 1.33 -2.30 -0.53; Mo -1.07 2.42 0.61; N 2.55 0.38 0.97; N -2.39 -1.13 -1.47; N -2.66 1.81 -0.41; N -1.00 1.93 2.51; Mo 0.71 -3.01 1.29; N 2.19 -0.30 -2.59; Mo -2.90 -1.98 0.43; N 0.79 0.05 3.47"}, "moving_most_across_the_top": "the guest", "at_the_end": {"neighbours": {"Mo": {"count": 3, "shortest_Å": 2.44, "mean_Å": 2.51}, "N": {"count": 1, "shortest_Å": 1.71, "mean_Å": 1.71}}, "charge_e": 0.23, "volume_Å³": 16.2, "moment_μB": 0.0}, "jump_Å": 3.03, "neighbours_left_behind": 4, "other_atoms_that_moved_over_1_Å": ["Mo 1.1"], "band": [[0.0, 0.0], [0.3, 0.72], [0.9, 1.81], [1.7, 1.36], [1.8, 1.25], [1.9, 1.07], [2.3, 1.15], [2.4, 1.17], [2.6, 0.76], [3.0, 0.27], [3.0, -0.11]], "other_bands'_tops_eV": ["1.81", "0.87 (to no well)", "1.97 (unfinished)", "2.13 (unfinished)", "2.20 (unfinished)"], "moved_with_spin": false, "rise_in_the_cell's_pressure_from_start_to_top_GPa": 0.43}}, {"cell": 1, "took_the_site_of_a_host_atom": "N", "solution_energy_eV": {"r²SCAN": -0.04, "PBEsol": -0.24, "RPBE": 0.19}, "barrier_eV": {"r²SCAN": 1.65, "PBEsol": 1.5, "RPBE": 1.56}, "top_over_the_element_eV": {"r²SCAN": 1.61, "PBEsol": 1.26, "RPBE": 1.75}, "end_over_start_eV": {"r²SCAN": 0.84, "PBEsol": 0.78, "RPBE": 0.88}, "log10_of_the_hop's_rate_per_s": {"100 °C": {"r²SCAN": -9.4, "PBEsol": -7.4, "RPBE": -8.1, "spread": 2.0}, "400 °C": {"r²SCAN": 0.8, "PBEsol": 1.9, "RPBE": 1.5, "spread": 1.1}}, "in_r²SCAN": {"start's_distance_from_the_void_Å": 1.7, "at_the_start": {"neighbours": {"Mo": {"count": 5, "shortest_Å": 2.37, "mean_Å": 2.5}}, "charge_e": -0.67, "volume_Å³": 17.9, "moment_μB": 0.0, "atoms_near": "Mo -0.67 2.27 -0.11; Mo 1.16 -1.54 1.43; Mo 2.17 1.00 0.18; Mo 1.08 -0.09 -2.25; N -0.50 1.51 -2.09; N -0.56 -1.16 -2.40; Mo -0.42 -2.59 -1.07; N 2.18 0.12 2.02; N 1.59 -2.52 -0.37; N -1.50 2.09 1.65; N -0.80 -2.33 1.83; N -2.90 0.04 -1.28; Mo -3.08 1.02 0.51; N -3.27 -0.83 1.18"}, "host_atoms_displaced_over_1_Å_at_the_start": {"N": 1}, "rise_in_the_cell's_pressure_on_insertion_GPa": 1.95, "estimated_change_at_a_relaxed_volume_eV": {"solution_energy": -0.07, "barrier": 0.01}, "at_the_top": {"neighbours": {"Mo": {"count": 3, "shortest_Å": 2.35, "mean_Å": 2.46}, "N": {"count": 1, "shortest_Å": 1.75, "mean_Å": 1.75}}, "charge_e": 0.13, "volume_Å³": 17.4, "moment_μB": 0.0, "atoms_near": "N -1.39 1.03 0.30; Mo -0.67 1.64 -1.54; N 2.27 -0.53 0.70; Mo 1.12 -2.16 0.07; Mo 2.28 0.24 -1.20; N 0.60 -0.60 2.83; Mo -3.09 0.20 -0.76; Mo 2.00 0.79 2.38; Mo -2.35 1.10 1.96; N -0.76 -3.12 0.57; Mo -0.75 -2.22 2.33; N -2.27 -0.77 2.45; N -0.50 0.68 -3.33; Mo 1.62 3.07 -0.54; N 2.46 2.36 1.12"}, "moving_most_across_the_top": "the guest", "at_the_end": {"neighbours": {"Mo": {"count": 4, "shortest_Å": 2.51, "mean_Å": 2.58}, "N": {"count": 2, "shortest_Å": 1.78, "mean_Å": 1.95}}, "charge_e": 0.19, "volume_Å³": 16.1, "moment_μB": 0.0}, "jump_Å": 2.1, "neighbours_left_behind": 2, "other_atoms_that_moved_over_1_Å": [], "band": [[0.0, 0.0], [0.1, 0.1], [0.7, 0.78], [1.0, 0.92], [1.5, 1.62], [2.0, 0.91], [2.1, 0.76]], "other_bands'_tops_eV": ["1.62", "1.62", "1.62"], "moved_with_spin": false, "rise_in_the_cell's_pressure_from_start_to_top_GPa": -0.18}}, {"cell": 2, "solution_energy_eV": {"r²SCAN": 0.75, "PBEsol": 0.24, "RPBE": 0.98}, "barrier_eV": {"r²SCAN": 1.18, "PBEsol": 1.12, "RPBE": 0.91}, "top_over_the_element_eV": {"r²SCAN": 1.93, "PBEsol": 1.36, "RPBE": 1.89}, "end_over_start_eV": {"r²SCAN": -0.32, "PBEsol": -0.12, "RPBE": -0.39}, "log10_of_the_hop's_rate_per_s": {"100 °C": {"r²SCAN": -3.1, "PBEsol": -2.2, "RPBE": 0.6, "spread": 3.7}, "400 °C": {"r²SCAN": 4.3, "PBEsol": 4.8, "RPBE": 6.4, "spread": 2.1}}, "in_r²SCAN": {"start's_distance_from_the_void_Å": 0.5, "at_the_start": {"neighbours": {"Mo": {"count": 5, "shortest_Å": 2.49, "mean_Å": 2.73}, "N": {"count": 2, "shortest_Å": 1.68, "mean_Å": 1.71}}, "charge_e": 1.29, "volume_Å³": 10.5, "moment_μB": 0.0, "atoms_near": "N 1.41 0.89 0.17; N -1.09 1.23 -0.58; Mo 0.84 1.55 -1.76; N 1.56 -1.95 -0.25; Mo -1.45 1.34 1.56; Mo 0.89 -1.36 -2.14; N -2.23 -0.59 1.39; N 1.09 -0.95 2.33; N -0.81 -2.21 -1.45; Mo -2.03 -2.08 0.06; Mo 2.68 -0.92 1.04; Mo -0.89 -1.13 2.73; N -0.08 0.23 -3.11; Mo 1.56 2.75 0.86; N 0.30 2.13 2.48; N -0.51 -2.92 1.66; Mo -0.89 3.31 -0.23; N -3.17 -0.81 -1.11; Mo -3.10 1.25 -0.93; Mo 0.24 -3.53 -0.20"}, "host_atoms_displaced_over_1_Å_at_the_start": {}, "rise_in_the_cell's_pressure_on_insertion_GPa": 0.72, "estimated_change_at_a_relaxed_volume_eV": {"solution_energy": -0.01, "barrier": -0.05}, "at_the_top": {"neighbours": {"Mo": {"count": 5, "shortest_Å": 2.44, "mean_Å": 2.66}, "N": {"count": 1, "shortest_Å": 1.71, "mean_Å": 1.71}}, "charge_e": 0.54, "volume_Å³": 13.5, "moment_μB": 0.0, "atoms_near": "N 1.07 1.29 -0.32; N 0.84 -2.21 -0.34; Mo -0.16 1.46 -1.95; N -1.98 1.22 -0.85; Mo 2.00 -1.22 0.99; N 0.35 -1.22 2.21; Mo -2.02 1.11 1.26; Mo 0.14 -1.56 -2.19; Mo 0.78 2.78 0.86; N -0.49 1.92 2.40; N -1.61 -2.30 -1.44; N -2.83 -0.75 1.22; N 3.16 -0.39 -0.55; N -0.92 0.04 -3.19; Mo -1.62 -1.35 2.67; N 2.61 0.44 2.30"}, "moving_most_across_the_top": "N, 1.7 Å from the guest", "at_the_end": {"neighbours": {"Mo": {"count": 4, "shortest_Å": 2.35, "mean_Å": 2.54}, "N": {"count": 1, "shortest_Å": 1.71, "mean_Å": 1.71}}, "charge_e": 0.2, "volume_Å³": 15.7, "moment_μB": 0.0}, "jump_Å": 2.39, "neighbours_left_behind": 4, "other_atoms_that_moved_over_1_Å": ["N 1.9"], "band": [[0.0, 0.0], [0.2, 0.15], [0.5, 0.8], [0.8, 1.24], [1.1, 0.57], [1.5, -0.05], [1.7, 0.0], [1.9, 0.13], [2.0, -0.21], [2.2, -0.42], [2.4, -0.49]], "other_bands'_tops_eV": ["1.24", "1.70", "1.44 (unfinished)", "1.66 (unfinished)", "2.48 (unfinished)"], "moved_with_spin": false, "rise_in_the_cell's_pressure_from_start_to_top_GPa": 1.23}}, {"cell": 2, "took_the_site_of_a_host_atom": "Mo", "barrier_eV": {"r²SCAN": 1.79, "PBEsol": 1.92, "RPBE": 1.6}, "end_over_start_eV": {"r²SCAN": 1.24, "PBEsol": 1.41, "RPBE": 1.21}, "log10_of_the_hop's_rate_per_s": {"100 °C": {"r²SCAN": -11.3, "PBEsol": -13.0, "RPBE": -8.7, "spread": 4.3}, "400 °C": {"r²SCAN": -0.3, "PBEsol": -1.2, "RPBE": 1.2, "spread": 2.4}}, "in_r²SCAN": {"start's_distance_from_the_void_Å": 1.7, "at_the_start": {"neighbours": {"Mo": {"count": 6, "shortest_Å": 2.34, "mean_Å": 2.52}}, "charge_e": -0.86, "volume_Å³": 16.7, "moment_μB": 0.0, "cell's_moment_μB": 0.3, "atoms_near": "Mo 1.92 -1.26 0.42; Mo 1.34 1.47 1.27; Mo -1.22 1.10 -1.87; Mo -1.81 0.96 1.45; Mo 1.36 -0.61 -2.08; N -1.56 2.15 -0.18; Mo -0.76 -2.59 0.85; N 0.73 -2.70 -0.55; N -1.91 -1.11 1.86; N -0.69 -0.58 -2.75; N -2.26 -1.90 -0.98; N 2.07 -0.43 2.34; Mo -0.70 -2.53 -1.97; N 1.78 2.83 -0.16; N 3.29 -0.17 -0.67; N 0.13 1.96 2.79; Mo 0.07 3.37 -0.74"}, "host_atoms_displaced_over_1_Å_at_the_start": {"Mo": 1, "N": 4}, "estimated_change_at_a_relaxed_volume_eV": {"barrier": -0.1}, "at_the_top": {"neighbours": {"Mo": {"count": 6, "shortest_Å": 2.34, "mean_Å": 2.56}, "N": {"count": 1, "shortest_Å": 1.92, "mean_Å": 1.92}}, "charge_e": -0.26, "volume_Å³": 13.8, "moment_μB": 0.0, "atoms_near": "N -1.83 0.03 -0.58; Mo -1.77 0.16 1.53; Mo 1.54 0.00 -1.79; Mo 0.67 1.77 1.45; N 2.22 0.96 0.14; N 0.19 -2.52 -0.38; Mo 1.90 -1.72 0.43; Mo -1.09 -1.57 -1.86; Mo -1.99 2.15 -0.60; Mo 0.52 -0.52 3.06; Mo 1.54 2.56 -1.03; Mo -0.76 -2.86 1.30; N 0.62 -1.46 -2.97; N 0.25 3.41 0.14; N 2.95 -1.46 -1.35; N 2.16 -1.50 2.44"}, "moving_most_across_the_top": "the guest", "at_the_end": {"neighbours": {"Mo": {"count": 7, "shortest_Å": 2.33, "mean_Å": 2.51}}, "charge_e": -0.85, "volume_Å³": 14.8, "moment_μB": 0.0, "cell's_moment_μB": 0.1}, "jump_Å": 3.19, "neighbours_left_behind": 4, "other_atoms_that_moved_over_1_Å": [], "band": [[0.0, 0.0], [0.1, 0.11], [0.1, 0.24], [0.2, 0.35], [0.9, 1.58], [1.5, 1.64], [1.7, 1.34], [2.0, 1.51], [2.6, 1.73], [3.1, 1.38], [3.2, 1.26]], "other_bands'_tops_eV": ["1.79", "2.22 (unfinished)", "2.26 (unfinished)", "2.54 (unfinished)", "2.70 (unfinished)"], "proposed_paths_that_gave_no_band": 1, "moved_with_spin": false, "rise_in_the_cell's_pressure_from_start_to_top_GPa": 1.45}}, {"cell": 3, "took_the_site_of_a_host_atom": "N", "solution_energy_eV": {"r²SCAN": 0.03, "PBEsol": -0.39, "RPBE": 0.06}, "barrier_eV": {"r²SCAN": 2.14, "PBEsol": 2.26, "RPBE": 2.03}, "top_over_the_element_eV": {"r²SCAN": 2.17, "PBEsol": 1.87, "RPBE": 2.1}, "end_over_start_eV": {"r²SCAN": 1.86, "PBEsol": 2.18, "RPBE": 1.85}, "log10_of_the_hop's_rate_per_s": {"100 °C": {"r²SCAN": -16.1, "PBEsol": -17.6, "RPBE": -14.6, "spread": 3.0}, "400 °C": {"r²SCAN": -2.9, "PBEsol": -3.8, "RPBE": -2.1, "spread": 1.7}}, "in_r²SCAN": {"start's_distance_from_the_void_Å": 1.8, "at_the_start": {"neighbours": {"Mo": {"count": 7, "shortest_Å": 2.38, "mean_Å": 2.64}}, "charge_e": -0.94, "volume_Å³": 18.9, "moment_μB": 0.0, "atoms_near": "Mo -2.36 0.01 -0.30; Mo 1.54 0.61 1.82; Mo 1.77 1.44 -1.01; Mo -0.97 -2.27 -0.60; Mo -1.01 0.36 2.37; N 2.84 0.09 0.17; Mo -0.50 2.84 0.71; Mo 0.32 -2.37 1.83; N 0.40 2.88 -1.06; N 1.98 0.01 -2.40; N 1.86 -1.37 2.25; N -2.23 -1.32 -2.05; N -2.94 0.57 1.65; N 0.64 -3.41 0.05; N -2.91 -1.96 0.30; N 0.35 -2.48 -2.54"}, "host_atoms_displaced_over_1_Å_at_the_start": {"N": 4}, "rise_in_the_cell's_pressure_on_insertion_GPa": 2.73, "estimated_change_at_a_relaxed_volume_eV": {"solution_energy": -0.14, "barrier": -0.1}, "at_the_top": {"neighbours": {"Mo": {"count": 5, "shortest_Å": 2.27, "mean_Å": 2.62}, "N": {"count": 1, "shortest_Å": 1.76, "mean_Å": 1.76}}, "charge_e": 0.12, "volume_Å³": 14.8, "moment_μB": 0.0, "atoms_near": "N 0.25 -0.88 -1.50; Mo 1.02 2.00 0.27; Mo -1.65 -1.54 0.52; Mo -2.24 1.23 0.50; N -2.45 -0.21 -1.15; N 1.96 1.33 -1.55; N 0.11 -2.72 0.91; Mo 0.20 -1.38 2.55; Mo 1.57 -2.47 -0.66; N 2.67 1.24 1.11; N 3.00 -1.03 -0.82; Mo -1.29 -0.56 -3.02; Mo 1.83 -0.32 -2.78; N -3.06 -0.53 1.38; N -1.10 1.66 -2.77; N 1.55 -0.14 3.06"}, "moving_most_across_the_top": "Mo, 2.3 Å from the guest", "at_the_end": {"neighbours": {"Mo": {"count": 4, "shortest_Å": 2.33, "mean_Å": 2.52}, "N": {"count": 1, "shortest_Å": 1.71, "mean_Å": 1.71}}, "charge_e": 0.33, "volume_Å³": 13.8, "moment_μB": 0.0}, "jump_Å": 2.02, "neighbours_left_behind": 4, "other_atoms_that_moved_over_1_Å": ["Mo 1.4"], "band": [[0.0, 0.0], [0.2, 0.2], [0.5, 0.68], [1.1, 2.17], [1.5, 2.22], [1.7, 2.19], [2.0, 2.01]], "other_bands'_tops_eV": ["3.48 (unfinished)", "4.14 (unfinished)", "4.22 (unfinished)", "7.88 (unfinished)"], "moved_with_spin": false, "rise_in_the_cell's_pressure_from_start_to_top_GPa": 0.89}}, {"cell": 3, "solution_energy_eV": {"r²SCAN": 0.23, "PBEsol": 0.21, "RPBE": 0.61}, "barrier_eV": {"r²SCAN": 1.53, "PBEsol": 1.36, "RPBE": 1.27}, "top_over_the_element_eV": {"r²SCAN": 1.76, "PBEsol": 1.57, "RPBE": 1.88}, "end_over_start_eV": {"r²SCAN": 0.45, "PBEsol": 0.37, "RPBE": 0.33}, "log10_of_the_hop's_rate_per_s": {"100 °C": {"r²SCAN": -7.8, "PBEsol": -5.5, "RPBE": -4.2, "spread": 3.6}, "400 °C": {"r²SCAN": 1.7, "PBEsol": 2.9, "RPBE": 3.7, "spread": 2.0}}, "host_settled_in_another_run_by_eV": {"r²SCAN": 0.12}, "in_r²SCAN": {"start's_distance_from_the_void_Å": 0.9, "at_the_start": {"neighbours": {"Mo": {"count": 4, "shortest_Å": 2.38, "mean_Å": 2.53}, "N": {"count": 1, "shortest_Å": 1.68, "mean_Å": 1.68}}, "charge_e": 0.35, "volume_Å³": 13.2, "moment_μB": 0.0, "cell's_moment_μB": 0.5, "atoms_near": "N 0.94 -1.36 -0.32; Mo 1.18 1.88 0.85; Mo -1.09 -0.79 1.97; Mo -2.10 -0.25 -1.29; N -1.16 1.96 -1.43; N -2.62 0.27 0.76; N 2.72 0.46 0.38; Mo 2.40 -0.42 -1.50; N -0.67 -0.85 -2.74; N -0.55 2.40 1.82; Mo 0.18 -2.60 -1.79; Mo 1.09 -2.71 1.26; N 1.52 0.86 -2.66; N -1.82 -2.42 -1.15; Mo 2.49 -0.38 2.14; N 0.82 -1.30 2.95; Mo -0.94 3.25 0.01; N -1.20 -2.75 1.60; Mo -2.81 -1.88 0.55; Mo 1.05 2.72 -1.96; Mo -0.61 1.21 -3.33"}, "host_atoms_displaced_over_1_Å_at_the_start": {"N": 2}, "rise_in_the_cell's_pressure_on_insertion_GPa": 1.71, "estimated_change_at_a_relaxed_volume_eV": {"solution_energy": -0.09, "barrier": 0.0}, "at_the_top": {"neighbours": {"Mo": {"count": 5, "shortest_Å": 2.29, "mean_Å": 2.53}, "N": {"count": 1, "shortest_Å": 2.15, "mean_Å": 2.15}}, "charge_e": -0.3, "volume_Å³": 14.5, "moment_μB": 0.0, "atoms_near": "N -0.17 -1.98 0.82; Mo 0.63 1.23 1.83; Mo 1.88 -1.32 -0.49; Mo -1.32 0.56 -2.07; Mo 0.37 2.31 -1.04; N 2.18 -0.26 1.37; N -2.34 1.26 -0.19; N -1.50 -1.55 -1.61; N 1.63 -0.43 -2.26; Mo -2.86 -0.70 -0.23; N 0.43 3.09 0.95; Mo 0.20 -1.85 -2.68; Mo -1.56 2.71 1.04; Mo -0.57 -3.22 -0.67; N -1.11 1.60 2.77; Mo -1.49 -1.45 2.85; N -3.07 -0.46 1.79"}, "moving_most_across_the_top": "the guest", "at_the_end": {"neighbours": {"Mo": {"count": 6, "shortest_Å": 2.3, "mean_Å": 2.55}, "N": {"count": 1, "shortest_Å": 1.71, "mean_Å": 1.71}}, "charge_e": 0.15, "volume_Å³": 13.1, "moment_μB": 0.0}, "jump_Å": 3.01, "neighbours_left_behind": 3, "other_atoms_that_moved_over_1_Å": ["N 1.6"], "band": [[0.0, 0.0], [0.1, 0.26], [0.6, 1.07], [1.4, 1.55], [1.8, 1.41], [1.8, 1.47], [1.9, 1.38], [2.1, 1.29], [2.8, 0.92], [2.8, 1.06], [3.0, 0.69], [3.0, 0.6], [3.0, 0.56]], "other_bands'_tops_eV": ["1.67", "2.26 (unfinished)", "2.42 (unfinished)", "3.33 (unfinished)"], "moved_with_spin": false, "rise_in_the_cell's_pressure_from_start_to_top_GPa": -0.01}}], "run_times": ["a search for paths on the learned potential PET-MAD-S 1.6 (113 atoms): 11,420 s on 16 vCPUs (AMD EPYC).", "r²SCAN relaxations and elastic bands in our DFT code, for a guest in a void, 16 runs (113 atoms): 35 to 139 s each on one H100.", "searches for saddles and their ends with a learned potential, and not DFT, 8 runs (113 atoms): 42 to 166 s each on one shared H100.", "searches for lower electronic states, and single points in r²SCAN, PBEsol and RPBE, in our DFT code, 7 runs (112 to 113 atoms): 51 to 160 s each on one H100.", "a search for paths on the learned potential PET-MAD-S 1.6, 2 runs (113 atoms): 2,098 to 2,507 s each on 4 vCPUs (AMD EPYC, Intel Xeon).", "r²SCAN relaxation of an element's crystal in our DFT code (4 atoms): 27 s on 8 vCPUs (AMD EPYC).", "PBEsol relaxation of an element's crystal in our DFT code (4 atoms): 21 s on 8 vCPUs (AMD EPYC).", "RPBE relaxation of an element's crystal in our DFT code (4 atoms): 36 s on 8 vCPUs (AMD EPYC).", "searches for lower electronic states, and single points in r²SCAN, PBEsol and RPBE, in our DFT code, 2 runs (112 atoms): 28 to 36 s each on one H200."]}